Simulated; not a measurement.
{"formula": "La4Ni3O8", "space_group": "I4/mmm", "property": "electric field gradients and quadrupole couplings", "method": {"name": "r²SCAN+U (U = 2.4 eV on Ni)", "program": "our DFT code", "known_error": "In our tests on 74 crystals, none a known magnet or with a U, 83 quadrupole couplings lay typically 10% from the measured ones, but small ones can be far off, and in four salts with nearly degenerate d orbitals Fe's Mössbauer splittings were mostly 1.6 to 3 times too large."}, "notes": ["The gradients are for atoms at rest. Vzz is the tensor's principal value of largest size. A coupling is the size of eQVzz/h, for the isotope's tabulated quadrupole moment Q (Stone, IAEA, INDC(NDS)-0833, 2021). A site's number counts its element's sites in the structure's order.", "The gradients are those of the magnetic state, whose order, uneven filling of the orbitals or slight distortion can give a site a gradient or an asymmetry that the structure's symmetry forbids. Where it makes a site's atoms differ, the largest is given. An NQR line leaves out the hyperfine field of that order, which would split it.", "The remaining notes are on the crystal's structure and ground state.", "In our tests on oxides, the gap in r²SCAN with a U missed measured ones by 0.5 eV on average, and was about as often too wide as too narrow.", "r²SCAN+U can choose the wrong magnetic order, or give one to a crystal that really has none."], "caution": "Some of these results are doubtful; see the notes after them.", "structure": {"cell": {"a": 4.026, "c": 25.65}, "sites": [["La", "4e", 0, 0, 0.2993], ["La", "4e", 0, 0, 0.4339], ["Ni", "2a", 0, 0, 0], ["Ni", "4e", 0, 0, 0.1196], ["O", "4c", 0, 0.5, 0], ["O", "4d", 0, 0.5, 0.25], ["O", "8g", 0, 0.5, 0.1252]], "relaxed_in": "r²SCAN+U (U = 2.4 eV on Ni)", "starting_structure": "a measured one from the Crystallography Open Database"}, "values": {"sites": {"La1": {"Vzz_1e21_V_per_m2": 1.66, "asymmetry": 0.0, "Vzz_axis": "along c", "isotope": "139La", "quadrupole_coupling_size_MHz": 8.25, "highest_NQR_line_MHz": 1.77}, "La2": {"Vzz_1e21_V_per_m2": -0.086, "asymmetry": 0.01, "Vzz_axis": "along c", "isotope": "139La", "quadrupole_coupling_size_MHz": 0.43, "highest_NQR_line_MHz": 0.092}, "Ni1": {"Vzz_1e21_V_per_m2": 8.0, "asymmetry": 0.0, "isotope": "61Ni", "quadrupole_coupling_size_MHz": 31.3, "highest_NQR_line_MHz": 15.7}, "Ni2": {"Vzz_1e21_V_per_m2": 5.42, "asymmetry": 0.0, "isotope": "61Ni", "quadrupole_coupling_size_MHz": 21.2, "highest_NQR_line_MHz": 10.6}, "O1": {"Vzz_1e21_V_per_m2": 5.8, "asymmetry": 0.22, "isotope": "17O", "quadrupole_coupling_size_MHz": 3.59, "highest_NQR_line_MHz": 1.07}, "O2": {"Vzz_1e21_V_per_m2": 0.71, "asymmetry": 0.0, "isotope": "17O", "quadrupole_coupling_size_MHz": 0.44, "highest_NQR_line_MHz": 0.132}, "O3": {"Vzz_1e21_V_per_m2": 5.43, "asymmetry": 0.46, "isotope": "17O", "quadrupole_coupling_size_MHz": 3.36, "highest_NQR_line_MHz": 0.97}}}, "ground_state": {"method": "r²SCAN+U", "program": "our DFT code", "energy_above_hull_meV_per_atom": 122, "magnetic_order": "antiferromagnetic"}, "notes_on_the_results": {"notes": ["The gradient at Ni1 and Ni2 is less sure than the known error says. In our repeats of gradients over 0.3 × 10²¹ V/m² that passed our other checks, our DFT code's and VASP's sizes differed by over a quarter at 17 of 48 sites of Ni and 12 of 44 of Ir, against 4% of all others.", "The remaining notes are on the crystal's structure and ground state.", "The lowest calculated mixture of competing phases rests on the fitted energy of Ni, with which that metal's compounds are usually off by 0.1 eV for each of its atoms, and seldom by over 0.3. Alloys and other metal-rich compounds of Ni are left out in r²SCAN+U, and one of them might lower the mixture."]}, "run_times": {"this_property": ["Our DFT code, r²SCAN+U single point with electric field gradients (30 atoms, 100 k-points, spin-polarised): 72 s on 16 vCPUs (AMD EPYC)."]}}